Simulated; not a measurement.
{"formula": "CsAgPaSe4", "space_group": "P2_1/m", "property": "relaxed structure and formation energy", "method": {"name": "r²SCAN+rVV10", "program": "dft", "known_error": "On compounds of Pa to Cm in our tests, with or without rVV10, it missed over 50 measured formation enthalpies by 0.07 to 0.08 eV per atom and 147 volumes by 2.2% on average. Its competing phases and elements may have used any of our builds. Put on one zero, their energies agreed within 0.13 meV per atom in nine of ten, but about one magnetic run in fifty ended in another state."}, "notes": ["A learned potential took the relaxation's first steps, and DFT finished it. No distortion of lower symmetry was looked for, except any that an order of spins or orbitals brings, so the crystal may be unstable against one.", "The values with spin–orbit coupling rest on a further run, with no atom moved. All the others leave it out. With Pa to Cm we haven't tested the coupling's effect on the formation energy against measurement, and it can differ much between functionals and between programs.", "The hull is built from a list of measured and predicted phases of these elements, in the same method. Most of those were relaxed by a learned potential and then loosely by DFT, which in a few left the potential's cell as it was.", "In our tests the cohesive energies of 22 transition metals missed by 0.4 eV per atom on average, and a compound carries its elements' errors in proportion.", "In our tests the cohesive energies of Th to Cm missed by up to 1 eV per atom.", "The states at the Fermi level are averaged over about 0.1 eV.", "A label such as Se1 counts that element's sites, in the structure's order.", "The formation energy is relative to bcc Cs, fcc Ag, tetragonal Pa and trigonal Se.", "Our list of phases has no other structure of this formula, so none was compared.", "Few compounds of Pa have been made, so a missing competing phase is likelier than usual.", "Protactinium has no stable isotope, so this crystal is radioactive."], "values": {"formation_energy_eV_per_atom": -1.151, "energy_above_hull_meV_per_atom": 52, "cohesive_energy_eV_per_atom": 4.24, "band_gap_eV": 0.0, "states_at_fermi_level_per_eV_per_atom": 0.12, "unenhanced_sommerfeld_coefficient_mJ_per_K2_per_mol_of_atoms": 0.28, "density_g_per_cm3": 6.61, "volume_Å3_per_atom": 28.26, "magnetic_order": "none", "formation_energy_with_spin_orbit_eV_per_atom": -1.16, "band_gap_with_spin_orbit_eV": 0.0, "states_at_fermi_level_with_spin_orbit_per_eV_per_atom": 0.13, "dimensions_of_bonding": 3, "is_polar": false, "nearest_neighbours_Å": {"Ag–Se": 2.51, "Pa–Se": 2.72, "Cs–Se": 3.48}, "neighbours": {"Cs": "8 Se at 3.48 to 3.92 Å and 2 Ag at 3.85 Å", "Ag": "4 Se (1 at 2.51, 2 at 2.61 and 1 at 2.62 Å) and 1 Pa at 3.23 Å [AgSe₄, with angles of 72, 96, 113 and 134°]", "Pa": "8 Se at 2.72 to 3.13 Å and 1 Ag at 3.23 Å", "Se1": "1 Ag at 2.51 Å, 1 Pa at 2.72 Å and 3 Cs (2 at 3.48 and 1 at 3.50 Å)", "Se2": "1 Ag at 2.62 Å, 3 Pa (1 at 2.88 and 2 at 3.13 Å) and 1 Cs at 3.67 Å", "Se3": "1 Ag at 2.61 Å, 2 Se at 2.72 and 3.08 Å, 2 Pa at 2.93 and 2.99 Å and 2 Cs at 3.72 and 3.92 Å"}, "lowest_mixture_of_other_formulas": [{"formula": "CsPaSe3", "space_group": "Pm-3m", "share_of_atoms": 0.714, "formation_energy_eV_per_atom": -1.641, "structure_is_from": "OQMD"}, {"formula": "AgSe2", "space_group": "Pa-3", "share_of_atoms": 0.143, "formation_energy_eV_per_atom": -0.088, "structure_is_by_analogy": true}, {"formula": "Ag2Se", "space_group": "P2_12_12_1", "share_of_atoms": 0.143, "formation_energy_eV_per_atom": -0.125, "structure_is_from": "the Materials Project"}], "energy_above_that_mixture_meV_per_atom": 52}, "structure": {"cell": {"a": 7.277, "b": 5.8, "c": 9.942, "beta": 109.46}, "sites": [["Cs", "2e", 0.217, 0.25, 0.0466], ["Ag", "2e", 0.7412, 0.25, 0.6907], ["Pa", "2e", 0.2707, 0.25, 0.5571], ["Se", "2e", 0.5135, 0.25, 0.8323], ["Se", "2e", 0.5571, 0.25, 0.4145], ["Se", "4f", 0.0292, 0.5152, 0.6852]], "relaxed_in": "r²SCAN+rVV10", "before_relaxation": {"source": "a calculated one from the Alexandria database", "space_group": "P2_1/m", "cell": {"a": 7.38, "b": 5.822, "c": 10.323, "beta": 108.85}, "sites": [["Cs", "2e", 0.2361, 0.25, 0.0465], ["Ag", "2e", 0.7396, 0.25, 0.6861], ["Pa", "2e", 0.2694, 0.25, 0.5525], ["Se", "2e", 0.5048, 0.25, 0.819], ["Se", "2e", 0.5606, 0.25, 0.4189], ["Se", "4f", 0.0286, 0.5142, 0.6793]]}}, "notes_on_the_results": {"notes": ["Through its 4 Se, Ag shares edges with 4 Pa. Through its 8 Se, Pa shares edges with 4 Ag and 4 Pa, and corners with 2 Pa. That count leaves out Cs.", "No lower state came from starting with parallel spins.", "Its electrons could fill whole bands, but these overlap the next by at least 1.45 eV."]}, "run_times": {"relaxation_and_ground_state": ["The learned potential PET-MAD, first guess at the structure, which DFT may not use (14 atoms): 9 s on 4 vCPUs (Intel Xeon).", "r²SCAN+rVV10 single point (14 atoms, 24 k-points, spin-polarised): 45 s on 4 vCPUs (Intel Xeon).", "r²SCAN+rVV10 single point, 4 runs (14 atoms): from 15 s (90 k-points, light settings) to 27 s (90 k-points, spin-polarised, light settings) on 16 vCPUs (Intel Xeon), summing to 92 s.", "r²SCAN+rVV10 relaxation (14 atoms, 96 k-points, 7 steps): 56 s on 16 vCPUs (Intel Xeon).", "r²SCAN+rVV10 single point with band energies (14 atoms, 120 k-points, bands at 198 k-points): 58 s on 16 vCPUs (Intel Xeon).", "r²SCAN+rVV10 single point with density of states (14 atoms, 60 k-points, 480-point k-mesh for the density of states): 30 s on 16 vCPUs (Intel Xeon).", "r²SCAN+rVV10+SOC single point with density of states (14 atoms, 60 k-points, 480-point k-mesh for the density of states): 2.0 min on 16 vCPUs (Intel Xeon).", "Together these used 98 vCPU-minutes."]}}